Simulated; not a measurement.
{"formula": "CsKGeSeS2", "space_group": "C2/m", "property": "Bader charges", "method": {"name": "r²SCAN+rVV10, with Bader's analysis of the density", "program": "our DFT code", "known_error": "In our tests on over 100 crystals, our DFT code's and VASP's mean charges of an element differed by 0.01 e in the median, and by about 0.3 e at most, in perchlorates, where our DFT code's match a calculation with all the electrons."}, "notes": ["Sites are numbered by element in the order of the structure's list, and are given only where an element's atoms differ by 0.05 e or more.", "A Bader charge is not an oxidation state: in a salt it's usually smaller, and in an alloy it also counts how the atoms share the space.", "Our own script averages the atoms' charges, and gives any maximum of the density on a bond between two like atoms of a non-metal or metalloid to those atoms.", "The remaining notes are on the crystal's structure and ground state.", "The gap in r²SCAN+rVV10 is typically 20 to 30% too narrow, by our tests."], "values": {"mean_charges_e": {"Cs": 0.81, "K": 0.83, "Ge": 1.3, "Se": -0.93, "S": -1.01}, "charges_of_unlike_sites_e": {"S1": -0.95, "S2": -1.07}, "mean_basin_volumes_Å3": {"Cs": 38.1, "K": 22.6, "Ge": 14.1, "Se": 42.8, "S": 35.2}}, "structure": {"cell": {"a": 13.661, "b": 6.949, "c": 9.987, "beta": 127.52}, "sites": [["Cs", "4i", 0.2087, 0, 0.8327], ["K", "4i", 0.422, 0, 0.6365], ["Ge", "4i", 0.1235, 0, 0.1882], ["Se", "4i", 0.1185, 0, 0.4133], ["S", "4g", 0, 0.2412, 0], ["S", "4i", 0.3042, 0, 0.2472]], "relaxed_in": "r²SCAN+rVV10", "starting_structure": "a calculated one from the Open Quantum Materials Database"}, "ground_state": {"method": "r²SCAN+rVV10", "program": "our DFT code", "energy_above_hull_meV_per_atom": 0, "magnetic_order": "none"}, "run_times": {"this_property": ["Our DFT code, r²SCAN+rVV10 single point with Bader charges (12 atoms, 108 k-points): 17 s on 16 vCPUs (Intel Xeon)."]}}